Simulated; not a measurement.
{"formula": "Ta3N5", "space_group": "Cmcm", "property": "band gap's change with temperature", "method": {"name": "the non-adiabatic theory of Allen, Heine and Cardona, with r²SCAN's electrons and harmonic phonons from displaced atoms in a supercell, and a learned potential's thermal expansion", "program": "VASP 6.6.1, with our DFT code for the Born charges, the electronic permittivity and the expansion's effect on the gap; UPET 0.3.1 for the learned potentials; phonopy 4.13.0 to test the phonons; and our own scripts for the force constants, the longest polar waves, Fröhlich's estimate and the expansion", "known_error": "In our tests on tetrahedral group IV, III–V and II–VI semiconductors, 12 slopes near 300 K were typically 12% off measurement, mostly too gentle, and 15 zero-point shifts 40% off (most against the values in Miglio et al., arXiv:2011.12765), mostly too large in size, but other crystals may err far more: in LiH the method missed nearly all of the gap's measured fall from 0 to 300 K."}, "notes": ["Each shift, and each change of the cell, is from the static crystal, whose atoms are at rest. A band edge's shift is positive upward in energy. The edges' wave vectors are the ground state's, and a real or warm crystal may order its valleys otherwise. Excitons, spin–orbit coupling and the phonons' anharmonicity are left out.", "The thermal expansion is by the quasi-harmonic approximation to first order, in the learned potential PET-OMAD, on a structure that the potential relaxed and DFT didn't. Its strains are put on the cell that is given, and DFT gives their effect on the gap.", "Such potentials' expansions are typically 10 to 20% off measurement, and sometimes far more, and they often err on which axis expands more.", "The phonons were calculated in one supercell, of 80 atoms and with one wave vector for its electrons, and interpolated to a mesh of 20×20×8, with a correction for longer polar waves.", "With Ta, spin–orbit coupling can change an edge and its shift.", "Fröhlich's binding, αħω, is what the field of the polar phonons alone would give a carrier at its band edge, and is only for comparison. Its mass is the square of the mean of √m over directions and over the edge's bands, a polar phonon's energy from the edge.", "A band edge's k is in the reciprocal vectors of the cell that is given.", "The gap at 300 K is the ground state's gap without spin–orbit coupling plus the shift, so it has that gap's error.", "The remaining notes are on the crystal's structure and ground state.", "The gap in r²SCAN is typically 20 to 30% too narrow, by our tests."], "caution": "Some of these results are doubtful; see the notes after them.", "values": {"slope_at_300_K_meV_per_K": -0.1, "zero_point_shift_meV": -156, "shift_at_300_K_meV": -168, "change_from_0_to_300_K_meV": -12, "band_gap_at_300_K_in_r²SCAN_eV": 1.43, "by_vibrations_at_a_fixed_lattice": {"slope_at_300_K_meV_per_K": -0.05, "zero_point_shift_meV": -148, "shift_at_300_K_meV": -152}, "by_thermal_expansion": {"slope_at_300_K_meV_per_K": -0.04, "zero_point_shift_meV": -8, "shift_at_300_K_meV": -16}, "valence_edge_at_a_fixed_lattice": {"at": "a point near k = (0.29, 0, 0)", "slope_at_300_K_meV_per_K": 0.06, "zero_point_shift_meV": 83, "shift_at_300_K_meV": 90}, "conduction_edge_at_a_fixed_lattice": {"at": "the zone-boundary point k = (0, 1, 0)", "slope_at_300_K_meV_per_K": 0.0, "zero_point_shift_meV": -65, "shift_at_300_K_meV": -62}, "frohlich_coupling": {"hole": 0.8, "electron": 0.83}, "frohlich_binding_meV": {"hole": 69, "electron": 71}, "frohlich_mass_m_e": {"hole": 0.6, "electron": 0.63}, "mean_electronic_permittivity": 9.4, "mean_static_permittivity": 40.8, "mean_polar_phonon_meV": 86, "mean_phonon_meV": 50, "rms_displacement_along_one_axis_pm": {"N": {"0 K": 5.2, "300 K": 6.9}, "Ta": {"0 K": 2.7, "300 K": 5.4}}, "volume_change_in_a_learned_potential_percent": {"0 K": 0.39, "300 K": 0.36}, "axes_change_at_300_K_in_a_learned_potential_percent": {"a": 0.44, "b": -0.03, "c": -0.05}}, "structure": {"cell": {"a": 3.873, "b": 10.261, "c": 10.296}, "sites": [["Ta", "4c", 0, 0.1968, 0.25], ["Ta", "8f", 0, 0.1333, 0.56], ["N", "4c", 0, 0.763, 0.25], ["N", "8f", 0, 0.047, 0.1188], ["N", "8f", 0, 0.3079, 0.0741]], "relaxed_in": "r²SCAN", "starting_structure": "a measured one from the Crystallography Open Database"}, "ground_state": {"method": "r²SCAN", "program": "our DFT code", "energy_above_hull_meV_per_atom": 0, "band_gap_eV": 1.6, "band_gap_with_spin_orbit_eV": 1.61, "magnetic_order": "none"}, "notes_on_the_results": {"notes": ["A second learned potential, PET-MAD, gives its own expansion, likewise of a structure that it relaxed, which moves the gap by −14 meV at 0 K and −29 meV at 300 K, with a slope of −0.073 meV/K.", "Halving that mesh moves the shifts at 0 and 300 K by 10 and 9 meV, and the slope by 0.00 meV/K.", "The valence edge's shift was taken 0.06 Å⁻¹ from it, at the nearest point that the sums' meshes hold, which makes it less sure.", "In VASP's runs for the vibrations, the gap between the wave vectors of the ground state's edges is 1.58 eV before any shift."]}, "run_times": {"this_property": ["Our DFT code, r²SCAN single point, 8 runs (16 atoms): from 7 s (80 k-points) to 15 s (180 k-points) on 4 vCPUs (AMD EPYC), summing to 75 s.", "Our DFT code, r²SCAN DFPT permittivity and Born charges with their ground state (16 atoms, 80 k-points, 448-point k-mesh for the field's response in a reduced basis): 2.2 min on 16 vCPUs (AMD EPYC).", "The learned potential PET-OMAD, relaxation, and quasi-harmonic phonons in supercells (16-atom unit cell): 4.0 min on 4 vCPUs (AMD EPYC).", "Our DFT code, r²SCAN single point with band energies, 11 runs (16 atoms, 48 k-points): from 7 s (bands at 1 k-point) to 13 s (bands at 32 k-points) on 4 vCPUs (AMD EPYC), summing to 1.9 min.", "The learned potential PET-MAD, relaxation, and quasi-harmonic phonons in supercells (16-atom unit cell): 4.2 min on 4 vCPUs (AMD EPYC)."]}}